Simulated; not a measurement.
{"formula": "Ca6Ag2Sn7", "space_group": "C2/m", "property": "Mössbauer parameters", "of": {"nucleus": "119Sn"}, "method": {"name": "r²SCAN", "program": "dft", "known_error": "In our tests its isomer shifts missed 27 measured ones by 0.12 mm/s on average, and its splittings were typically a quarter off, and too large for tin(II)."}, "notes": ["The parameters are for atoms at rest. Velocities are for the γ ray of 23.87 keV. The splitting has the sign of eQVzz, for the excited level's tabulated quadrupole moment Q of −132 mb (Stone, IAEA, INDC(NDS)-0833, 2021). A site's number counts its element's sites in the structure's order.", "The isomer shift is against CaSnO₃ or SnO₂, from the density at the nucleus by a straight line that is fitted to the measured shifts of 27 sites. How well it ranks similar crystals hasn't been tested.", "Spin–orbit coupling is left out, which can move the gradients at and beside Sn. In our tests it moved some heavy elements' by next to nothing, and Bi's in Bi₂Se₃ by over half.", "Where the asymmetry is near 1, the signs and Vzz's axis say little."], "values": {"sites": {"Sn1": {"isomer_shift_mm_per_s": 2.25, "quadrupole_splitting_mm_per_s": 1.75, "Vzz_1e21_V_per_m2": -21.1, "asymmetry": 0.18, "Vzz_axis": "at 49° to its shortest bond (to Ag)"}, "Sn2": {"isomer_shift_mm_per_s": 1.98, "quadrupole_splitting_mm_per_s": 1.19, "Vzz_1e21_V_per_m2": -13.0, "asymmetry": 0.81, "Vzz_axis": "along b"}, "Sn3": {"isomer_shift_mm_per_s": 1.9, "quadrupole_splitting_mm_per_s": -1.32, "Vzz_1e21_V_per_m2": 15.4, "asymmetry": 0.45, "Vzz_axis": "towards a neighbouring Sn"}, "Sn4": {"isomer_shift_mm_per_s": 2.16, "quadrupole_splitting_mm_per_s": 1.72, "Vzz_1e21_V_per_m2": -20.8, "asymmetry": 0.05, "Vzz_axis": "along c"}}, "mean_isomer_shift_mm_per_s": 2.05}, "structure": {"cell": {"a": 14.493, "b": 4.629, "c": 12.563, "beta": 93.97}, "sites": [["Ca", "4i", 0.1944, 0, 0.7924], ["Ca", "4i", 0.3652, 0, 0.4959], ["Ca", "4i", 0.4603, 0, 0.7957], ["Ag", "4i", 0.1742, 0, 0.115], ["Sn", "2a", 0, 0, 0], ["Sn", "4i", 0.009, 0, 0.6171], ["Sn", "4i", 0.1831, 0, 0.3339], ["Sn", "4i", 0.3492, 0, 0.0236]], "relaxed_in": "r²SCAN", "starting_structure": "a guess, made by putting other elements into another crystal's structure, and relaxing or resizing it with learned potentials"}, "ground_state": {"method": "r²SCAN", "program": "dft", "energy_above_hull_meV_per_atom": 25, "magnetic_order": "none"}, "notes_on_the_results": {"notes": ["By Löwdin's projections, Sn1's valence shell holds 1.54 s and 2.91 p electrons, of which the p orbital along the axis of Vzz holds 1.24 electrons, and the two across it 0.83 each on average; Sn3's valence shell holds 1.45 s and 3.37 p electrons, of which the p orbital along the axis of Vzz holds 0.92 electrons, and the two across it 1.23 each on average; Sn4's valence shell holds 1.54 s and 3.09 p electrons, of which the p orbital along the axis of Vzz holds 1.27 electrons, and the two across it 0.91 each on average. These counts move charge from anions to cations, so they compare only between sites with like neighbours, and to about 0.03 electron. In our tests such counts followed large changes of a gradient, but not always those of about 10%. In a few test crystals an s electron was worth about +3.6 mm/s of shift, and a p electron −0.4."]}, "run_times": {"this_property": ["r²SCAN single point with electric field gradients, 2 runs (15 atoms): 22 s (225 k-points) and 40 s (540 k-points) on 16 vCPUs (AMD EPYC).", "r²SCAN single point (15 atoms, 225 k-points): 24 s on 16 vCPUs (AMD EPYC).", "Together these used 23 vCPU-minutes."]}}